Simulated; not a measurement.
{"formula": "Cs3KHg2H8", "space_group": "P-3m1", "property": "band gap", "method": {"name": "HSE06, without phonons or spin–orbit coupling, but for the values that name the coupling", "program": "dft", "known_error": "In our tests on crystals other than halides to which it gave 4 to 6 eV, HSE06 missed 14 measured band gaps by 0.4 eV on average, nearly always too narrow, and 28 edges of absorption by as much, either way."}, "notes": ["The change that spin–orbit coupling makes to the gap is from HSE06 made self-consistent with it."], "values": {"band_gap_eV": 4.26, "gap_type": "direct", "valence_top_at": "Γ", "conduction_bottom_at": "Γ", "least_direct_gap_eV": 4.26, "band_gap_with_spin_orbit_eV": 4.22, "least_direct_gap_with_spin_orbit_eV": 4.22}, "structure": {"cell": {"a": 6.518, "c": 8.659}, "sites": [["Cs", "1a", 0, 0, 0], ["Cs", "2d", "1/3", "2/3", 0.3171], ["K", "1b", 0, 0, 0.5], ["Hg", "2d", "1/3", "2/3", 0.7693], ["H", "2d", "1/3", "2/3", 0.9703], ["H", "6i", 0.185, 0.815, 0.6859]], "relaxed_in": "r²SCAN", "starting_structure": "a calculated one from the Alexandria database"}, "ground_state": {"method": "r²SCAN", "program": "dft", "energy_above_hull_meV_per_atom": 20, "band_gap_eV": 3.69, "band_gap_with_spin_orbit_eV": 3.66, "magnetic_order": "none"}, "run_times": {"this_property": ["HSE06 single point with band energies (14 atoms, 18 k-points, bands at 2 k-points): 7 s on 16 vCPUs (AMD EPYC).", "HSE06 single point (14 atoms, 18 k-points): 5 s on 16 vCPUs (AMD EPYC).", "HSE06+SOC single point (14 atoms, 18 k-points): 32 s on 16 vCPUs (Intel Xeon).", "Together these used 12 vCPU-minutes."]}}